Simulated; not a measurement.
{"formula": "Ba2InBi2", "space_group": "P4/mbm", "property": "optical response and colour of a metal", "method": {"name": "r²SCAN+rVV10", "program": "dft", "known_error": "In our tests on 21 metals, its reflectance near 633 nm missed the measured one by 4 percentage points in the median, but by 19 to 28 in copper, TiN and AuAl₂, and in an earlier test by 38 in VN."}, "notes": ["The spectrum is that of independent particles, without local fields or spin–orbit coupling. The free electrons' damping isn't calculated, but taken as 0.1 eV. The transitions between bands are smeared by 0.1 eV, and their lifetimes, which would smooth peaks and dips, are left out.", "A reflectance is a flat surface's at normal incidence, and the colour is that of its mirror reflection in daylight. They and ε are means over polarisations. The film is free-standing and has that mean ε, and the sunlight is AM1.5G. The sphere is far smaller than the wavelength, and a value for a range is a mean over photon energy. The dip is the lowest clear local minimum from 390 to 750 nm, and its place is only rough.", "The lowest plasmon is taken as the first energy at which ε₁ rises through zero with an ε₂ under 2, or under 5 if that zero is sharp. The strongest peak of energy loss can lie far higher. Over 8 eV ε₁ often grazes zero, so the plasmon can be many eV wide, and another zero could have counted. Its energy hasn't been tested against measurement."], "caution": "The crystal's structure or ground state is in some doubt; see the notes after the results.", "structure": {"cell": {"a": 8.699, "c": 5.052}, "sites": [["Ba", "4g", 0.1769, 0.6769, 0], ["In", "2b", 0, 0, 0.5], ["Bi", "4h", 0.3766, 0.8766, 0.5]], "relaxed_in": "r²SCAN+rVV10", "starting_structure": "a calculated one from the Alexandria database"}, "values": {"unscreened_plasma_energy_of_free_electrons_eV": 2.51, "least_unscreened_plasma_energy_over_polarisations_eV": 1.91, "polarisation_of_plasmon_and_onset": "along c", "lowest_plasmon_eV": 10.74, "interband_onset_eV": null, "reflectance_percent": {"450 nm": 45, "550 nm": 42, "633 nm": 40, "650 nm": 41}, "permittivity_at_633_nm": {"ε1": 4.9, "ε2": 14}, "dip_in_reflectance": {"wavelength_nm": 600, "reflectance_percent": 40}, "interband_ε2": {"0.5 eV": 18, "0.75 eV": 18, "1 eV": 16, "1.25 eV": 15, "1.5 eV": 15, "2 eV": 14, "3 eV": 13, "5 eV": 5.3}, "colour_CIELAB": {"L*": 70, "a*": 0, "b*": -4, "C*": 4}, "sunlight_absorbed_by_an_opaque_piece_percent": 55, "daylight_through_a_10_nm_film_percent": 30, "width_of_hyperbolic_range_eV": 0.0, "absorption_of_a_small_sphere_in_water_um2_per_um3": {"400 to 700 nm": 13, "700 to 1350 nm": 8.0}, "mean_interband_ε2_from_800_to_2500_nm": 16}, "ground_state": {"method": "r²SCAN+rVV10", "program": "dft", "energy_above_hull_meV_per_atom": 95, "magnetic_order": "none"}, "notes_on_the_results": {"notes": ["The free electrons' plasma energy is 2.51 eV (1.9 across c and 3.4 along c). The plasmon is given for light polarised along c, where the crystal conducts best. That polarisation's ε₁ first rises through zero at 1.11 eV, but with an ε₂ of 6.6 that is too damped to count as a plasmon. The lowest zero that is sharp, or has little loss, is the plasmon at 10.74 eV.", "For light polarised along c, the ε₂ of the transitions between bands is already over 1 at 0.3 eV, the lowest energy that is looked at, so no onset is given. A clear window, in which it stays under 1 just above the plasmon, is looked for only where the plasmon lies under 5 eV.", "At 633 nm, by axis, ε is 5.3 + 19i across c and 4.2 + 5.0i along c. Depending on the polarisation, it reflects 49% across c and 24% along c, a contrast of 25 points.", "Between 0.5 and 5 eV, a small sphere of it in water absorbs with its most prominent peak at 1.03 eV, where its cross-section for each volume is 7.9 μm² per μm³ and ε is −2.4 + 6.2i for the polarisation that absorbs most. By 5 eV that cross-section has risen further, to 102. The sphere's plasmon needs ε₁ near −3.5 and a small ε₂.", "From 2.71 eV to 5.66 eV, ε₁ is negative for one polarisation and positive for another, and that is the widest of several such stretches. But to count as hyperbolic it has to be larger in size than ε₂ in both, and no such range is 0.05 eV wide. Within that stretch it comes nearest at 3.36 eV, where ε is −6.5 + 10i across c and 5.8 + 8.4i along c.", "The remaining notes are on the crystal's structure and ground state.", "Another structure of this formula, one from Alexandria in space group Cmc2_1, lies 25 meV per atom below the crystal."]}, "run_times": {"this_property": ["r²SCAN+rVV10 single point with independent-particle optics (10 atoms, 160 k-points, 80-point k-mesh for the optics, 185 bands, k·p interpolation between the k-points): 2.4 min on 4 vCPUs (Intel Xeon)."]}}